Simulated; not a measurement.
{"series": "The residual resistivity of silicides with Mo on sites of the other element, about 3 for each 100 of all the crystal's sites", "what_changes": "the host", "about": "These values are gathered from the members' own records, and the series may have further members that aren't given here. A pair of members is compared in the methods that have both. The methods disagree on it if two put it in opposite orders, each by more than any stated margin, and it's otherwise too close to tell if one is within that margin. Signs are counted likewise. A percentage is null where the mean size is within the margin. Agreement between methods doesn't show that they're right.", "quantities": [{"quantity": "the residual resistivity, in µΩ·cm", "methods_and_checks": ["The Kubo–Greenwood formula on plane-wave DFT in VASP, with our own extrapolation from an added scattering rate η to none, in three random supercells of about 200 sites, with their atoms at rest after relaxations by a learned potential and then PBEsol. The cells' scatter leaves a value unsure by several per cent or more, in all the methods alike, so close members' order is unsure. We didn't calculate whether a crystal would hold so much disorder. We compared about 680 of our results with about 3 defects for each 100 sites, in PBEsol, with the dilute limit by another method and program, which they needn't match exactly. In hosts with ample carriers, about 530 defects with no spin gave a median of 0.99 times that limit, with four fifths between 0.78 and 1.22 times, and all between 0.3 and 2.5. Another 70 weak scatterers, whose limit is under 5 µΩ·cm, gave 0.8 to 2.3 times, and 34 that were run with spin 0.2 to 1.9. In semimetals and other hosts with few carriers, 46 gave 0.1 to 3.3 times. That leaves out the cases that we call unresolved and ten whose guests lay in another place, and no larger amount was compared. The functionals share these errors, so their spread is no bound on them. This method narrowly passed its lab check on crystals. r²SCAN (or PBEsol, for three with moments) was off by a factor of 1.32 on average, where our limit for passing is 1.35, against the measured residual resistivities of 21 crystals with 2 to 26% of vacancies or solutes. It gave 0.6 to 1.3 times the measured value, but 3.5 times for one nitride whose perfect crystal is unstable. It put in the right order all ten pairs that differ only in amount, and whose measured values differ by over 20%. None had interstitials or exchanged atoms, and none was of NiAl, TiN, Ru, Mo, Rh or Ir."], "members": [{"member": "NiSi (MnP type), with 3.1 for each 100 of all its sites, which is 6% of its Ni sites", "note": "A cell changed its shape by 3%, which a film's surroundings might not allow.", "r²SCAN": 74.6, "PBEsol": 76.9, "LDA": 77.0}, {"member": "TiSi2 (C54), with 2.9 for each 100 of all its sites, which is 9% of its Ti sites", "note": "In r²SCAN, PBEsol and LDA a higher range of η moves the value by over 20%.", "r²SCAN": 20.9, "PBEsol": 20.8, "LDA": 20.7}], "agreement": {"margin": 2.0, "all methods": {"on_each_member's_sign": {"agree": 2, "disagree": 0}, "on_each_pair's_order": {"agree": 1, "disagree": 0}}, "PBEsol against r²SCAN": {"on_each_member's_sign": {"agree": 2, "disagree": 0}, "on_each_pair's_order": {"agree": 1, "disagree": 0}, "mean_difference": 1.1, "mean_absolute_difference_as_percent_of_the_mean_size": 2.5, "mean_absolute_difference_in_changes_between_members_as_percent_of_their_mean_size": 4.5}, "LDA against r²SCAN": {"on_each_member's_sign": {"agree": 2, "disagree": 0}, "on_each_pair's_order": {"agree": 1, "disagree": 0}, "mean_difference": 1.1, "mean_absolute_difference_as_percent_of_the_mean_size": 2.7, "mean_absolute_difference_in_changes_between_members_as_percent_of_their_mean_size": 4.8}}}]}